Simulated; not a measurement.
{"formula": "KCuF3", "space_group": "I4/mcm", "property": "relaxed structure and ground state", "method": {"name": "revPBE", "program": "dft", "in_general": "The crystal is relaxed with density functional theory in a plane-wave PAW code, using revPBE, a GGA functional, with spin. DFT starts from a learned potential's guess (PET-MAD or PET-OMat) where that lies near the starting structure, and from the starting structure too where the guess goes far. A few collinear magnetic orders are tried wherever a moment survives, and the relaxation keeps the starting symmetry unless such an order lowers it. All this is at 0 K, for perfectly ordered crystals, without zero-point energy, spin–orbit coupling, a Hubbard U or long-range dispersion forces."}, "structure": {"cell": {"a": 6.234, "c": 7.98}, "sites": [["K", "4a", 0, 0, 0.25], ["Cu", "4d", 0, 0.5, 0], ["F", "4b", 0, 0.5, 0.25], ["F", "8h", 0.2155, 0.7155, 0]], "relaxed_in": "revPBE", "starting_structure": "a measured one from the Crystallography Open Database", "before_relaxation": {"space_group": "I4/mcm", "cell": {"a": 5.86, "c": 7.853}, "sites": [["K", "4a", 0, 0, 0.25], ["Cu", "4d", 0, 0.5, 0], ["F", "4b", 0, 0.5, 0.25], ["F", "8h", 0.223, 0.723, 0]]}}, "values": {"volume_Å3_per_atom": 15.51, "density_g_per_cm3": 3.42, "formation_energy_eV_per_atom": -2.002, "band_gap_eV": 0.74, "least_direct_gap_eV": 0.74, "magnetic_order": "antiferromagnetic", "net_spin_moment_μB_per_formula_unit": 0.0, "largest_atomic_spin_moment_μB": 0.6}, "measured": ["Measured at an unlisted temperature: a = 5.860 Å and c = 7.853 Å (Physics and Chemistry of Minerals 23, 141, 1996; COD 9006349). The relaxed volume is 15.0% larger. In the measured cell, the relaxed fractional coordinates put every atom within 0.07 Å of its measured place."], "notes_on_the_results": {"notes": ["Relaxed KCuF₃: space group I4/mcm, 10 atoms in the primitive cell, 15.51 Å³ per atom, 3.42 g/cm³", "Neighbours: K has 12 F (8 at 2.99 and 4 at 3.12 Å) [KF₁₂ cuboctahedron]. Cu has 6 F (2 at 1.90, 2 at 2.00 and 2 at 2.51 Å) [CuF₆ octahedron, uneven bonds]. F1 has 2 Cu at 2.00 Å (180° apart) and 4 K at 3.12 Å. F2 has 2 Cu at 1.90 and 2.51 Å (180° apart) and 4 K at 2.99 Å. The shortest K–Cu distance is 3.70 Å, K–K 3.99 Å and Cu–Cu 3.99 Å.", "Formation energy: −2.002 eV per atom, from bcc K (space group Im-3m), fcc Cu (space group Fm-3m) and F₂ molecules.", "Magnetism: antiferromagnetic, with no net moment. Spins are opposed in all of the Cu–Cu pairs at 3.99 Å and in none at 4.41 Å. The spins form alternating (001) layers, 4.0 Å apart. The pairs that F bridges at over 140° are Cu–F–Cu at 3.99 Å (180°), all opposed. The moments within atomic spheres, whose radii are about 0.4 of each atom's shortest bond and so grow with it, are Cu ±0.60, F2 ±0.06 μB.", "This is the lowest state found from eight collinear starts. On the structure relaxed from parallel spins, rougher runs with fewer k-points give the states these energies in meV per Cu, by the share of Cu–Cu pairs that are opposed: this order (all at 4.05 Å and none at 4.33 Å), −86; all at 4.05 Å and half at 4.33 Å, −75; all at 4.05 Å and all at 4.33 Å, −66; half at 4.05 Å and half at 4.33 Å, −46; parallel, 0. With each relaxed and with the full k-points, this state lies 95 meV per Cu below parallel spins. The list leaves out further states, from −12.9 up. In the list, the state at 0 is a metal.", "Band gap (revPBE): 0.74 eV, direct. That is in the zone of the magnetic cell, which is twice as large as the crystal's primitive cell and folds its bands."]}, "run_times": {"this_calculation": ["revPBE single point, 12 runs: from 4 s (10 atoms, 5×5×5 k-mesh, light settings) to 18 s (20 atoms, 64 k-points, spin-polarised, light settings) on 4 vCPUs, summing to 2.0 min.", "revPBE relaxation, 3 runs (spin-polarised): from 7 s (20 atoms, 64 k-points, 5 steps) to 14 s (10 atoms, 7×7×7 k-mesh, 10 steps) on 16 vCPUs, summing to 29 s.", "revPBE single point with band energies, 2 runs (20 atoms, 150 k-points, spin-polarised): 12 s (bands at 17 k-points) and 1.7 min (bands at 63 k-points) on 16 vCPUs (Intel Xeon).", "revPBE single point with band energies (20 atoms, 150 k-points, bands at 7 k-points, spin-polarised): 19 s on 4 vCPUs (AMD EPYC).", "Together these used 47 vCPU-minutes."]}}